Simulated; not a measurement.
{"formula": "TaSe2", "space_group": "R3m", "property": "relaxed structure and formation energy", "method": {"name": "r²SCAN+rVV10", "program": "dft", "known_error": "On layered crystals in our tests, it missed measured formation enthalpies by 0.08 eV per atom and volumes by 1.9% on average. Its competing phases and elements may have used any of our builds. Put on one zero, their energies agreed within 0.13 meV per atom in nine of ten, but about one magnetic run in fifty ended in another state."}, "notes": ["A learned potential took the relaxation's first steps, and DFT finished it. No distortion of lower symmetry was looked for, except any that an order of spins or orbitals brings, so the crystal may be unstable against one.", "The hull is built from a list of measured and predicted phases of these elements, in the same method. Most of those were relaxed by a learned potential and then loosely by DFT, which in a few left the potential's cell as it was.", "In our tests the cohesive energies of 22 transition metals missed by 0.4 eV per atom on average, and a compound carries its elements' errors in proportion.", "The states at the Fermi level are averaged over about 0.1 eV.", "A label such as Ta1 counts that element's sites, in the structure's order.", "The formation energy is relative to bcc Ta and trigonal Se.", "The calculation leaves out spin–orbit coupling, which is strong on Ta, and can change or remove the moments, and with them the order and any gap."], "caution": "Some of these results are doubtful; see the notes after them.", "values": {"formation_energy_eV_per_atom": -0.929, "energy_above_hull_meV_per_atom": 9, "cohesive_energy_eV_per_atom": 5.51, "band_gap_eV": 0.0, "states_at_fermi_level_per_eV_per_atom": 0.5, "unenhanced_sommerfeld_coefficient_mJ_per_K2_per_mol_of_atoms": 1.19, "density_g_per_cm3": 8.49, "volume_Å3_per_atom": 22.08, "magnetic_order": "ferromagnetic", "kind_of_order_is_decided_in_this_method": false, "net_moment_μB_per_formula_unit": 0.35, "dimensions_of_bonding": 2, "is_polar": true, "nearest_neighbours_Å": {"Ta–Se": 2.59}, "neighbours": {"Ta1": "6 Se at 2.59 Å and 6 Ta at 3.47 Å [TaSe₆ octahedron, angles 84 to 96°]", "Ta2": "6 Se at 2.60 Å and 6 Ta at 3.47 Å [TaSe₆ trigonal prism]", "Se1": "3 Ta at 2.59 Å", "Se2": "3 Ta at 2.60 Å", "Se3": "3 Ta at 2.60 Å", "Se4": "3 Ta at 2.59 Å"}, "lowest_mixture_of_other_formulas": [{"formula": "Ta7Se12", "space_group": "C2/m", "share_of_atoms": 0.704, "formation_energy_eV_per_atom": -0.915, "structure_is_by_analogy": true}, {"formula": "TaSe3", "space_group": "P2_1/m", "share_of_atoms": 0.296, "formation_energy_eV_per_atom": -0.762, "structure_is_from": "the Materials Project"}], "energy_above_that_mixture_meV_per_atom": -59}, "measured": ["Measured on TaSe2 (P63/mmc): Sommerfeld coefficient 1.5 mJ/(K² mol of atoms) (with the Fermi surface partly gapped by charge-density waves, from the heat capacity).", "Measured on Se2Ta (phase not stated): band gap 0 eV (a metal, no gap).", "Measured on TaSe2 (2H, P63/mmc): band gap 0 eV (a metal, no gap).", "Measured on TaSe2 (α): density 8.6 g/cm³.", "Measured on TaSe2 (2H, P63/mmc): density 8.66 g/cm³.", "Measured on TaSe2 (P63/mmc): volume 21.75 Å³/atom (diffraction).", "Measured on TaSe2 (P63/mmc): volume 21.67 Å³/atom (diffraction)."], "structure": {"cell": {"a": 3.469, "c": 38.142}, "sites": [["Ta", "3a", 0, 0, 0], ["Ta", "3a", 0, 0, 0.1662], ["Se", "3a", 0, 0, 0.2903], ["Se", "3a", 0, 0, 0.4561], ["Se", "3a", 0, 0, 0.543], ["Se", "3a", 0, 0, 0.7097]], "relaxed_in": "r²SCAN+rVV10", "before_relaxation": {"source": "a calculated one from the Materials Project", "space_group": "R3m", "cell": {"a": 3.493, "c": 39.685}, "sites": [["Ta", "3a", 0, 0, 0], ["Ta", "3a", 0, 0, 0.1665], ["Se", "3a", 0, 0, 0.2921], ["Se", "3a", 0, 0, 0.4581], ["Se", "3a", 0, 0, 0.5416], ["Se", "3a", 0, 0, 0.7079]]}}, "notes_on_the_results": {"notes": ["Through its 6 Se, each Ta shares edges with 6 Ta.", "The strongest bonds, judged by their lengths, form layers, and the shortest contact between those is Se–Se at 3.64 Å.", "The crystal lies 9 meV per atom above another structure of this formula, a measured one (COD 2310532) in space group P6_3/mmc. That structure has a formation energy of −0.938 eV per atom and 22.2 Å³ per atom, and is listed with 6 atoms in its primitive cell. On its own mesh of k-points, that structure's gap is zero in r²SCAN+rVV10 (a full calculation may find another magnetic order, and a gap that differs by about 1 eV).", "The magnetic order is undecided, since a rougher run with opposed spins, which are slight within the atomic spheres, ended near or below parallel spins and wasn't followed up. DFT often gives a metal weak moments that the real one lacks, so this one's may not be real.", "Its bands and formation energy have no values with spin–orbit coupling, since the further runs for that didn't find the crystal's magnetic state again. Those runs have no gap, with the coupling or without it."]}, "run_times": {"relaxation_and_ground_state": ["The learned potential PET-MAD, first guess at the structure, which DFT may not use (6 atoms): 10 s on 4 vCPUs (AMD EPYC).", "r²SCAN+rVV10 single point, 10 runs (6 atoms): from 9 s (361 k-points, light settings) to 26 s (512 k-points, spin-polarised, light settings) on 4 vCPUs, summing to 2.5 min.", "r²SCAN+rVV10 single point, 10 runs (spin-polarised): from 13 s (6 atoms, 392 k-points, light settings) to 53 s (12 atoms, 392 k-points) on 16 vCPUs (AMD EPYC), summing to 4.0 min.", "r²SCAN+rVV10 relaxation, 10 runs (spin-polarised): from 13 s (6 atoms, 289 k-points, 7 steps) to 60 s (12 atoms, 144 k-points, 7 steps) on 16 vCPUs (AMD EPYC), summing to 5.9 min.", "r²SCAN+rVV10 single point with band energies (6 atoms, 720 k-points, bands at 514 k-points, spin-polarised): 59 s on 16 vCPUs (AMD EPYC).", "r²SCAN+rVV10 single point with density of states, 2 runs (6 atoms, 150 k-points, 1,200-point k-mesh for the density of states, spin-polarised): 15 to 21 s each on 16 vCPUs (AMD EPYC).", "r²SCAN+rVV10+SOC single point with density of states (6 atoms, 150 k-points, 1,200-point k-mesh for the density of states): 2.9 min on 16 vCPUs (AMD EPYC).", "Together these used 4.0 vCPU-hours."]}}